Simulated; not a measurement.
{"formula": "Ag3In2(PO4)3", "space_group": "C2/c", "property": "elastic stiffness", "method": {"name": "r²SCAN, from the stresses under strains of about 1% with the atoms relaxed, at 0 K", "program": "dft", "known_error": "In our tests of r²SCAN on semiconductors and insulators without moments, the bulk modulus was typically 6% from the measured one (167 crystals), and the shear modulus 4%, mostly too high (57)."}, "notes": ["The constants are the independent ones, in Voigt's notation, with x along a and y in the plane of a and b.", "The first three moduli are a polycrystal's, as Hill's means of Reuss's and Voigt's bounds, and they give the sound speeds and the Debye temperature. The hydrostatic bulk modulus is a single crystal's, in the limit of zero pressure. The minimum conductivity is Cahill's estimate of what vibrations alone would carry in the same solid fully disordered, at high temperature, and isn't the crystal's.", "An elastically stable crystal can still have unstable vibrations.", "The remaining notes are on the crystal's structure and ground state.", "r²SCAN puts Cu's and Ag's filled d levels too high, so such a compound's gap is typically 0.8 to 1.5 eV too narrow, and can close."], "values": {"bulk_modulus_GPa": 99.0, "shear_modulus_GPa": 37.2, "young_modulus_GPa": 99.1, "poisson_ratio": 0.33, "elastically_stable": true, "elastic_constants_GPa": {"C11": 153, "C12": 63.6, "C13": 90.6, "C22": 150, "C23": 66.3, "C33": 181, "C44": 39.8, "C55": 40.4, "C66": 26.2, "C15": 23.4, "C25": 13.1, "C35": 3.9, "C46": -3.0}, "density_g_per_cm3": 5.64, "hydrostatic_bulk_modulus_GPa": 95.2, "bulk_modulus_bounds_GPa": [95.2, 103], "shear_modulus_bounds_GPa": [35.5, 38.8], "universal_anisotropy_index": 0.55, "bulk_over_shear_modulus": 2.66, "young_moduli_along_x_y_z_GPa": [91.3, 116, 118], "linear_compressibilities_along_x_y_z_per_TPa": [4.21, 4.4, 1.89], "longitudinal_sound_speed_km_per_s": 5.13, "transverse_sound_speed_km_per_s": 2.57, "mean_sound_speed_km_per_s": 2.88, "debye_temperature_K": 371, "minimum_lattice_thermal_conductivity_W_per_m_K": 1.1}, "structure": {"cell": {"a": 12.635, "b": 12.875, "c": 6.621, "beta": 113.61}, "sites": [["Ag", "4a", 0, 0, 0], ["Ag", "4e", 0, 0.2188, 0.25], ["Ag", "4e", 0, 0.4976, 0.25], ["In", "8f", 0.2276, 0.3439, 0.1533], ["P", "4e", 0, 0.7695, 0.25], ["P", "8f", 0.2401, 0.3986, 0.6371], ["O", "8f", 0.0522, 0.3009, 0.9555], ["O", "8f", 0.0904, 0.1583, 0.7203], ["O", "8f", 0.1386, 0.0727, 0.3344], ["O", "8f", 0.1684, 0.4984, 0.6298], ["O", "8f", 0.1758, 0.3383, 0.4205], ["O", "8f", 0.241, 0.329, 0.8307]], "relaxed_in": "r²SCAN", "starting_structure": "a calculated one from the Materials Project"}, "ground_state": {"method": "r²SCAN", "program": "dft", "energy_above_hull_meV_per_atom": 0, "magnetic_order": "none"}, "run_times": {"this_property": ["r²SCAN relaxation in a fixed cell for the elastic constants, 9 runs (40 atoms, 40 k-points): from 21 s (3 steps) to 54 s (6 steps) on 16 vCPUs (AMD EPYC), summing to 6.2 min."]}}